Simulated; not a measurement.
{"formula": "Sr2Ag3In4Sn", "space_group": "P-4m2", "property": "relaxed structure and formation energy", "method": {"name": "r²SCAN", "program": "dft", "known_error": "On alloys and other crystals with few anions or none in our tests, it missed measured formation enthalpies by 0.05 eV per atom and volumes by 1.5% on average. Its competing phases and elements may have used any of our builds. Put on one zero, their energies agreed within 0.13 meV per atom in nine of ten, but about one magnetic run in fifty ended in another state."}, "notes": ["A learned potential took the relaxation's first steps, and DFT finished it. No distortion of lower symmetry was looked for, except any that an order of spins or orbitals brings, so the crystal may be unstable against one.", "The values with spin–orbit coupling rest on a further run, with no atom moved. All the others leave it out.", "The hull is built from a list of measured and predicted phases of these elements, in the same method. Most of those were relaxed by a learned potential and then loosely by DFT, which in a few left the potential's cell as it was.", "In our tests the cohesive energies of 22 transition metals missed by 0.4 eV per atom on average, and a compound carries its elements' errors in proportion.", "The states at the Fermi level are averaged over about 0.1 eV.", "A label such as Ag1 counts that element's sites, in the structure's order.", "The formation energy is relative to fcc Sr (ferromagnetic in r²SCAN, unlike the real metal; the moments lower that metal by about 8 meV per Sr atom), fcc Ag, tetragonal In and grey Sn.", "Our list of phases has no other structure of this formula, so none was compared.", "r²SCAN puts grey tin, the reference for Sn, about 0.1 eV per atom too far below white tin, the metal (against the real difference in Mehl et al., arXiv:2010.07168). So a metal's formation energy can be about 0.1 eV too high for each Sn atom, as our fit to measured intermetallics also finds, with a wide scatter. That changes its energy above the hull only where elemental Sn is a competing phase."], "structure": {"cell": {"a": 4.591, "c": 12.351}, "sites": [["Sr", "2g", 0, 0.5, 0.2573], ["Ag", "1a", 0, 0, 0], ["Ag", "2g", 0, 0.5, 0.636], ["In", "1c", 0.5, 0.5, 0.5], ["In", "1d", 0, 0, 0.5], ["In", "2g", 0, 0.5, 0.8559], ["Sn", "1b", 0.5, 0.5, 0]], "relaxed_in": "r²SCAN", "before_relaxation": {"source": "a calculated one from the Alexandria database", "space_group": "P-4m2", "cell": {"a": 4.663, "c": 12.317}, "sites": [["Sr", "2g", 0, 0.5, 0.2571], ["Ag", "1a", 0, 0, 0], ["Ag", "2g", 0, 0.5, 0.6348], ["In", "1c", 0.5, 0.5, 0.5], ["In", "1d", 0, 0, 0.5], ["In", "2g", 0, 0.5, 0.8558], ["Sn", "1b", 0.5, 0.5, 0]]}}, "values": {"formation_energy_eV_per_atom": -0.369, "energy_above_hull_meV_per_atom": 35, "cohesive_energy_eV_per_atom": 2.87, "band_gap_eV": 0.0, "states_at_fermi_level_per_eV_per_atom": 0.38, "unenhanced_sommerfeld_coefficient_mJ_per_K2_per_mol_of_atoms": 0.89, "density_g_per_cm3": 6.87, "volume_Å3_per_atom": 26.04, "magnetic_order": "none", "formation_energy_with_spin_orbit_eV_per_atom": -0.372, "band_gap_with_spin_orbit_eV": 0.0, "states_at_fermi_level_with_spin_orbit_per_eV_per_atom": 0.38, "dimensions_of_bonding": 3, "is_polar": false, "nearest_neighbours_Å": {"Ag–In": 2.72, "In–Sn": 2.9, "Sr–Ag": 3.5}, "neighbours": {"Sr": "6 Ag (4 at 3.50 and 2 at 3.92 Å), 8 In (4 at 3.53 and 4 at 3.78 Å) and 2 Sn at 3.92 Å", "Ag1": "4 In at 2.90 Å, 4 Sn at 3.25 Å and 4 Sr at 3.92 Å [distorted cuboctahedron]", "Ag2": "5 In (1 at 2.72 and 4 at 2.84 Å) and 4 Sr at 3.50 Å", "In1 and In2": "4 Ag at 2.84 Å, 4 In at 3.25 Å and 4 Sr at 3.78 Å [distorted cuboctahedron]", "In3": "3 Ag (1 at 2.72 and 2 at 2.90 Å), 2 Sn at 2.90 Å and 4 Sr at 3.53 Å", "Sn": "4 In at 2.90 Å, 4 Ag at 3.25 Å and 4 Sr at 3.92 Å [distorted cuboctahedron]"}, "lowest_mixture_of_other_formulas": [{"formula": "SrAgIn2Sn", "space_group": "I4mm", "share_of_atoms": 0.429, "formation_energy_eV_per_atom": -0.435, "structure_is_by_analogy": true}, {"formula": "SrIn2", "space_group": "P6_3/mmc", "share_of_atoms": 0.3, "formation_energy_eV_per_atom": -0.621, "structure_is_from": "the Materials Project"}, {"formula": "Ag7In", "space_group": "Fm-3m", "share_of_atoms": 0.229, "formation_energy_eV_per_atom": -0.032, "structure_is_from": "Alexandria"}, {"formula": "SrAgSn", "space_group": "Imm2", "share_of_atoms": 0.043, "formation_energy_eV_per_atom": -0.578, "structure_is_by_analogy": true}], "energy_above_that_mixture_meV_per_atom": 35}, "notes_on_the_results": {"notes": ["No lower state came from starting with parallel spins."]}, "run_times": {"relaxation_and_ground_state": ["The learned potential PET-MAD, first guess at the structure, which DFT may not use (10 atoms): 11 s on 4 vCPUs (AMD EPYC).", "r²SCAN single point, 5 runs (10 atoms): from 16 s (128 k-points, light settings) to 37 s (324 k-points) on 4 vCPUs (Intel Xeon), summing to 2.4 min.", "r²SCAN relaxation (10 atoms, 144 k-points, 5 steps): 17 s on 16 vCPUs (Intel Xeon).", "r²SCAN single point with band energies (10 atoms, 196 k-points, bands at 101 k-points): 12 s on 16 vCPUs (AMD EPYC).", "r²SCAN single point with density of states (10 atoms, 147 k-points, 1,176-point k-mesh for the density of states): 10 s on 16 vCPUs (AMD EPYC).", "r²SCAN+SOC single point with density of states (10 atoms, 147 k-points, 1,176-point k-mesh for the density of states): 41 s on 16 vCPUs (AMD EPYC).", "Together these used 32 vCPU-minutes."]}}